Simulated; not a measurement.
{"formula": "Mn4Si7", "space_group": "P-4c2", "property": "core-level shift in X-ray photoemission", "of": {"line": "Si 2p", "reference": "silicon, in space group 227"}, "method": {"name": "r²SCAN without spin–orbit coupling, with a core electron taken out of one atom in a supercell of 176 atoms, and the valence electrons relaxed (ΔSCF). Our own script subtracts the reference crystal's result", "program": "VASP 6.6.1, with our DFT code and pydefect 0.10.1 for a charged supercell's images", "known_error": "Our only tests on magnets were ten lines of Fe, Co, Ni, NiO, Co₃Sn₂S₂, CuBi₂O₄ and VN (to which r²SCAN gives moments), of which divalent Cu's lay 1.5 eV below the measured one, and the others from 0.7 below to 0.4 above, while in ionic oxides without moments most lines were about 1 eV too high."}, "notes": ["The hole leaves the supercell charged. The screening part includes a correction of +0.04 eV for its periodic images, with the electrons' permittivity of 34.6 to 37.3 that our DFT code gives in PBEsol+U.", "Counted from the valence band's top, as the known error's measurements of such crystals are too, a shift tells as much of that top as of the atom's charge. Counted from the Fermi level, as most spectra are, the line would lie higher by up to that top's real distance from the conduction band. The top is r²SCAN's, whose error differs between kinds of state, so a small shift between two crystals with unlike tops may be the functional's.", "The reference is counted from its valence band's top, so the shift is higher than it would be from its Fermi level, by up to its gap. The reference's hole is corrected for its periodic images, and that is subtracted with it.", "The sites of Si are numbered as the structure lists them, and a value without a site is the mean over its atoms.", "A positive shift is a higher binding energy than the reference's. The initial-state part is from the level's depth in the ground state, and the screening part is positive where the hole is screened less well than in the reference. Satellites, vibrations and surfaces are left out.", "The level's depth is from the crystal's own cell, and the screening part from two runs of the supercell with the same settings, with the hole and without. There the hole's atom is a species of its own, and the others may have softer PAW files.", "The reference was calculated at its measured structure.", "The remaining notes are on the crystal's structure and ground state.", "A real form can lie above another if it is made at high pressure or temperature. DFT can also misrank two forms, as r²SCAN puts rutile above anatase, and hcp Co above bcc.", "In an intermetallic compound, boride, carbide or silicide of a transition metal, the gap in r²SCAN can be too wide as well as too narrow.", "r²SCAN can choose the wrong magnetic order, or give one to a crystal that really has none."], "structure": {"cell": {"a": 5.463, "c": 17.193}, "sites": [["Mn", "2a", 0, 0, 0.25], ["Mn", "2c", 0, 0, 0], ["Mn", "4h", 0.5, 0.5, 0.1303], ["Mn", "4i", 0, 0.5, 0.0651], ["Mn", "4i", 0, 0.5, 0.3086], ["Si", "4e", 0.3339, 0.3339, 0.25], ["Si", "8j", 0.1593, 0.3219, 0.6827], ["Si", "8j", 0.1561, 0.1977, 0.3868], ["Si", "8j", 0.2282, 0.3462, 0.9604]], "relaxed_in": "r²SCAN", "starting_structure": "a measured one from the Crystallography Open Database"}, "values": {"binding_energy_from_the_valence_band_top_eV": 99.07, "binding_energy_shift_eV": 0.28, "initial_state_part_eV": 0.4, "screening_part_eV": -0.12, "binding_energy_from_the_valence_band_top_by_site_eV": {"Si1": 99.03, "Si2": 99.08, "Si3": 99.11, "Si4": 99.07}, "binding_energy_shift_by_site_eV": {"Si1": 0.23, "Si2": 0.28, "Si3": 0.32, "Si4": 0.28}, "initial_state_part_by_site_eV": {"Si1": 0.3, "Si2": 0.37, "Si3": 0.45, "Si4": 0.44}, "screening_part_by_site_eV": {"Si1": -0.06, "Si2": -0.08, "Si3": -0.13, "Si4": -0.17}, "counted_from": "the valence band's top", "reference_counted_from": "the valence band's top"}, "ground_state": {"method": "r²SCAN", "program": "our DFT code", "energy_above_hull_meV_per_atom": 18, "magnetic_order": "ferrimagnetic"}, "notes_on_the_results": {"notes": ["The spins were started in the crystal's ferrimagnetic order. The reference, silicon, is calculated with no moments allowed, so any shift includes what the moments themselves do.", "The remaining notes are on the crystal's structure and ground state.", "The crystal lies 18 meV per atom above another structure of this formula, one from our own calculations in space group C2/m."]}, "run_times": {"this_property": ["Our DFT code, PBEsol+U DFPT permittivity and Born charges with their ground state (44 atoms, 64 k-points, further k-points of its own for the field's response, spin-polarised): 4.4 min on 16 vCPUs (AMD EPYC).", "pydefect, image-charge correction, 2 runs: 1 to 2 s each on 4 vCPUs (AMD EPYC).", "Our DFT code, r²SCAN DFPT permittivity and Born charges with their ground state (2 atoms, 9×9×9 k-mesh, further k-points of its own for the field's response): 3 s on 4 vCPUs (AMD EPYC).", "Its runs, timed or not, include those on its reference."]}}